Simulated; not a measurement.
{"formula": "RbSbBrF3", "space_group": "P-1", "property": "electric field gradients and quadrupole couplings", "method": {"name": "r²SCAN", "program": "dft", "known_error": "In our tests on 74 crystals, 83 quadrupole couplings of various elements lay typically 10% from the measured ones, and within 25% four times in five, though small ones can be far off."}, "notes": ["The gradients are for atoms at rest. Vzz is the tensor's principal value of largest size. A coupling is the size of eQVzz/h, for the isotope's tabulated quadrupole moment Q (Stone, IAEA, INDC(NDS)-0833, 2021). A site's number counts its element's sites in the structure's order.", "Spin–orbit coupling is left out, which can move the gradients at and beside Sb. In our tests it moved some heavy elements' by next to nothing, and Bi's in Bi₂Se₃ by over half.", "The remaining notes are on the crystal's structure and ground state.", "The gap of a halide in r²SCAN is typically 25 to 35% too narrow, by our tests."], "values": {"sites": {"Rb": {"Vzz_1e21_V_per_m2": -1.68, "asymmetry": 0.23, "isotope": "87Rb", "quadrupole_coupling_size_MHz": 5.43, "highest_NQR_line_MHz": 2.74}, "Sb": {"Vzz_1e21_V_per_m2": -30.8, "asymmetry": 0.26, "isotope": "121Sb", "quadrupole_coupling_size_MHz": 405, "highest_NQR_line_MHz": 120}, "Br": {"Vzz_1e21_V_per_m2": -10.0, "asymmetry": 0.32, "Vzz_axis": "at 87° to its shortest bond (to Sb)", "isotope": "79Br", "quadrupole_coupling_size_MHz": 74.9, "highest_NQR_line_MHz": 38.1}, "F1": {"Vzz_1e21_V_per_m2": 12.5, "asymmetry": 0.1}, "F2": {"Vzz_1e21_V_per_m2": 10.9, "asymmetry": 0.09}, "F3": {"Vzz_1e21_V_per_m2": 11.2, "asymmetry": 0.09}}}, "structure": {"cell": {"a": 4.494, "b": 7.7, "c": 8.97, "alpha": 110.45, "beta": 100.04, "gamma": 104.07}, "sites": [["Rb", "2i", 0.0148, 0.189, 0.3504], ["Sb", "2i", 0.314, 0.6608, 0.2078], ["Br", "2i", 0.437, 0.2675, 0.0714], ["F", "2i", 0.2209, 0.2584, 0.6988], ["F", "2i", 0.305, 0.6232, 0.415], ["F", "2i", 0.3962, 0.9446, 0.3189]], "relaxed_in": "r²SCAN", "starting_structure": "a measured one from the Crystallography Open Database"}, "ground_state": {"method": "r²SCAN", "program": "dft", "energy_above_hull_meV_per_atom": 0, "magnetic_order": "none"}, "notes_on_the_results": {"notes": ["By Löwdin's projections, Br's p orbital along the axis of Vzz holds 1.93 electrons, and the two across it 1.82 each on average. These counts move charge from anions to cations, so they compare only between sites with like neighbours, and to about 0.03 electron. In our tests an imbalance of under 0.2 electron followed the gradient poorly."]}, "run_times": {"this_property": ["r²SCAN single point with electric field gradients (12 atoms, 168 k-points): 9 s on 16 vCPUs (AMD EPYC).", "r²SCAN single point (12 atoms, 168 k-points): 10 s on 16 vCPUs (AMD EPYC).", "Together these used 5.1 vCPU-minutes."]}}